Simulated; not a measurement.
{"formula": "MgSnP2O7", "space_group": "P-1", "property": "effective masses", "method": {"name": "r²SCAN without spin–orbit coupling or phonons, as the bare bands' conductivity masses, averaged over each edge's carriers at 300 K", "program": "The DFT code and BoltzTraP2 26.3.1", "known_error": "We have no test on bands as narrow as its holes', whose masses depend strongly on the functional, and whose real carriers often hop as small polarons, while in our tests the electrons' masses of 12 semiconductors were 8% off HSE06's."}, "notes": ["A carrier's mass is the harmonic mean over directions.", "The distance to the next band is the least at one k-point, among the states within 0.1 eV of the edge.", "Spin–orbit coupling on its heavy atoms can change the masses markedly.", "Coordinates of k are in the reciprocal axes of the conventional cell.", "The remaining notes are on the crystal's structure and ground state.", "The gap in r²SCAN is typically 20 to 30% too narrow, by our tests."], "caution": "The crystal's structure or ground state is in some doubt; see the notes after the results.", "structure": {"cell": {"a": 6.599, "b": 6.617, "c": 6.854, "alpha": 83.24, "beta": 87.95, "gamma": 65.54}, "sites": [["Mg", "2i", 0.1779, 0.3839, 0.1766], ["Sn", "2i", 0.3912, 0.7449, 0.3476], ["P", "2i", 0.1637, 0.1747, 0.635], ["P", "2i", 0.2616, 0.7558, 0.8855], ["O", "2i", 0.0621, 0.6371, 0.3425], ["O", "2i", 0.1221, 0.6182, 0.9149], ["O", "2i", 0.136, 0.9456, 0.7075], ["O", "2i", 0.2354, 0.1528, 0.4208], ["O", "2i", 0.2574, 0.8765, 0.0618], ["O", "2i", 0.3373, 0.1798, 0.7713], ["O", "2i", 0.5011, 0.3748, 0.1825]], "relaxed_in": "r²SCAN", "starting_structure": "a calculated one from the Alexandria database"}, "values": {"electron_mass_mₑ": 2.3, "electron_masses_by_direction_mₑ": {"at 19° from [1−11]": 1.1, "at 12° from [11−1]": 3.2, "at 15° from [011]": 7.9}, "electron_density_of_states_mass_mₑ": 4.0, "effective_density_of_conduction_states_at_300_K_per_cm3": 2e+20, "conduction_bottom_at": "zone-boundary point k = (0.5, 0.5, 0)", "distance_to_the_next_conduction_band_eV": 0.51, "hole_mass_mₑ": 6.2, "hole_masses_by_direction_mₑ": {"at 16° from [110]": 3.0, "at 9° from [1−11]": 9.6, "at 16° from [1−1−1]": 21}, "hole_density_of_states_mass_mₑ": 7.4, "effective_density_of_valence_states_at_300_K_per_cm3": 5.1e+20, "valence_top_at": "zone-boundary point k = (0.5, 0, 0)", "distance_to_the_next_valence_band_eV": 0.78}, "ground_state": {"method": "r²SCAN", "program": "dft", "energy_above_hull_meV_per_atom": 53, "magnetic_order": "none"}, "notes_on_the_results": {"notes": ["The remaining notes are on the crystal's structure and ground state.", "Another structure of this formula, one from the Materials Project in space group P2_1/c, lies 17 meV per atom below the crystal."]}, "run_times": {"this_property": ["r²SCAN single point with band energies, 5 runs (22 atoms, 48 k-points): from 9 s (bands at 106 k-points) to 24 s (bands at 320 k-points) on 16 vCPUs, summing to 64 s.", "BoltzTraP2, band interpolation and Boltzmann transport (22 atoms, 3 bands, 624 irreducible k-points): 5 s on 4 vCPUs (Intel Xeon).", "Together these used 17 vCPU-minutes."]}}